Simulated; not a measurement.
{"subject": "Diffusion of Mg along the coincidence interface of Ir(111) with O-terminated α-quartz SiO2(0001)", "series": ["Solutes and the host's own atoms diffusing along the coincidence interface of Ir(111) with O-terminated α-quartz SiO2(0001), in which the moving element changes", "Diffusion of Mg along interfaces of Ir (fcc), in which the liner or cap changes"], "method": "Plane-wave PAW r²SCAN, at a cutoff of 570 eV, with no spin–orbit coupling, zero-point energy, tunnelling or entropy. The periodic cell has 146 sites and one defect, 9.8 Å from its images. Its size is fixed, as are the atoms at its second interface, 12.7 Å away through the Ir and 11.2 Å on the other side. The perfect crystal's cell has 108 sites, and meshes that are about as dense. A learned potential proposed the defect's forms and the hops between them, some of several atoms at once, from 4.5 Å into the Ir, where heights are negative, to 1.0 Å beyond the interface. The guest wasn't tried on the sites of the SiO2 or inside that, where it may lie lower. An optimiser of ours then relaxed on r²SCAN's forces the forms that might be lowest, and the forms and saddles of the lowest routes, aiming at 0.03 eV/Å, on 6 k-points and with a Gaussian smearing of 0.25 eV. Those runs had no spin. It passed by those of the host's hops that the potential, corrected by the case's DFT results, put about 0.3 eV or more under their route's top. For some lesser hop it found only a path that stays under the route's top, and no saddle. Hops in which atoms pass from site to site in a ring round the cell were left out. Each relaxed hop was traced from end to end, in steps that move no atom by more than about 1 Å, so a short one may have no points but its ends and its top. No frequencies were calculated. Each energy is a single point on 31 k-points, with a search for lower electronic states, extrapolated from a smearing of 0.15 eV. There the program solves a few k-points and interpolates to the rest, and the search's trials take a coarser mesh. The other methods are such single points on r²SCAN's deciding structures, on 31 k-points, scaled to their own volume of Ir: PBEsol (510 eV, lengths × 0.9959) and RPBE (510 eV, lengths × 1.011). Lengths, charges and moments are r²SCAN's. A route is a chain of hops that carries Mg on without end, at least partly along the named direction, and its migration barrier is its highest point over that defect's lowest form. A guest and its vacancy or extra atom travel together, within about half the cell's width, so routes on which they part are left out. Each activation energy counts from the lowest state in its own cell, so where the interface binds the mover it can have a higher one than the crystal and still carry more. An activation energy adds the cost of forming that defect from the lowest state of Mg in the same cell, with the host's atoms taken from or given to the perfect crystal.", "known_errors": "In random cases without a gap, a second search, twice as hard and on another potential, changed the easiest direction's value by 0.03 eV on average (2% of the mean value), and by over 0.1 eV in 4 of 32, and the other direction's by 0.02 eV on average (1% of the mean value), and by over 0.1 eV in 3 of 32. In tests, mostly of metals' grain boundaries, a new search in a cell of about twice the area changed the easiest direction's value by 0.15 eV on average (8% of the mean value), and by over 0.1 eV in 7 of 12, and the other direction's by 0.13 eV on average (6% of the mean value), and by over 0.1 eV in 3 of 11. One ordered boundary or interface at 0 K isn't a real one, which is more disordered and has many routes.", "lab_check": "This sort missed its lab check, of activation energies along wires' interfaces. Differences between liners or caps were off by 0.39 eV, or 128% of their measured size. Real liners and caps are often amorphous, and ours are crystals.", "clean_interface": {"method": "r²SCAN", "surface_cells_of_wire_and_partner": [13, 4], "angle_between_their_shortest_lattice_vectors_deg": 13.9, "wire_strain_percent": 0, "partner_principal_strains_percent": [-0.4, -0.4], "wire_thickness_A": 12.7, "partner_thickness_A": 11.1, "wire_atoms_in_a_full_layer": 13, "wire_atoms_added_at_the_interface": 0, "wires_outer_layers": [{"atoms": 13, "spacing_from_the_partners_first_layer_A": 1.86}], "pairs_across_the_interface": {"Ir-O": {"shortest_A": 1.94, "within_2.48_A": {"pairs_per_nm2": 14.4, "mean_A": 2.1}}, "Ir-Si": {"shortest_A": 3.01, "within_3.02_A": {"pairs_per_nm2": 1.2, "mean_A": 3.01}}}, "work_of_parting_one_layer_within_the_wire_J_m2": 5.17, "partner": "Every layer of it has distorted, by 0.25 to 0.74 Å.", "found_by": "learned potentials' searches over translations and the number of the wire's atoms, with the lowest forms relaxed in r²SCAN. The orientation and termination were chosen, and the interface was kept sharp."}, "doubts": ["Some of these results are doubtful; see the notes after them."], "in_the_perfect_crystal": [{"defect": "Mg on a site", "searched": {"PET-MAD": {"starts": 5, "forms": 1}, "r²SCAN": {"forms": 1}}, "forms": [{"form": "A", "Mg": {"neighbours_A": {"Ir": [2.73, 2.73, 2.73, 2.73, 2.73, 2.73, 2.73, 2.73, 2.73, 2.73, 2.73, 2.73]}, "next_atom_beyond_those_A": 3.82, "Voronoi_volume_A3": 14.4, "from_the_nearest_Ir_site_A": 0.0, "Bader_charge_e": 1.64}, "over_the_lowest_form_eV": {"r²SCAN": 0.0}}], "lowest_form_over_the_lowest_state_of_Mg_here_eV": {"r²SCAN": 0.0, "PBEsol": 0.0, "RPBE": 0.0}}, {"defect": "Mg in place of Ir, with one Ir vacancy", "searched": {"PET-MAD": {"starts": 20, "forms": 5, "paths": 14}, "r²SCAN": {"forms": 4, "paths": 2, "further_tops_looked_at": 1}}, "forms": [{"form": "A", "Mg": {"neighbours_A": {"Ir": [2.72, 2.72, 2.72, 2.72, 2.73, 2.73, 2.75, 2.75, 2.75, 2.75, 2.75, 2.79]}, "next_atom_beyond_those_A": 3.79, "Voronoi_volume_A3": 14.5, "from_the_nearest_Ir_site_A": 0.04, "Bader_charge_e": 1.65}, "emptiest_Ir_site_before_it_was_emptied": {"neighbours_A": {"Ir": [2.72, 2.72, 2.72, 2.72, 2.72, 2.72, 2.72, 2.72, 2.72, 2.72, 2.72, 2.72]}, "next_atom_beyond_those_A": 3.84, "Voronoi_volume_A3": 14.2}, "nearest_atom_to_that_site_now_A": 2.64, "Mg_to_that_A": 5.39, "over_the_lowest_form_eV": {"r²SCAN": 0.0}}, {"form": "B", "Mg": {"neighbours_A": {"Ir": [2.73, 2.73, 2.73, 2.73, 2.73, 2.73, 2.73, 2.73, 2.73, 2.73, 2.73, 2.73]}, "next_atom_beyond_those_A": 3.82, "Voronoi_volume_A3": 14.4, "from_the_nearest_Ir_site_A": 0.01, "Bader_charge_e": 1.64}, "emptiest_Ir_site_before_it_was_emptied": {"neighbours_A": {"Ir": [2.72, 2.72, 2.72, 2.72, 2.72, 2.72, 2.72, 2.72, 2.72, 2.72, 2.72, 2.72]}, "next_atom_beyond_those_A": 3.84, "Voronoi_volume_A3": 14.2}, "nearest_atom_to_that_site_now_A": 2.67, "Mg_to_that_A": 7.19, "over_the_lowest_form_eV": {"r²SCAN": 0.03}}, {"form": "C", "Mg": {"neighbours_A": {"Ir": [2.72, 2.72, 2.73, 2.73, 2.73, 2.73, 2.73, 2.73, 2.73, 2.73, 2.75, 2.75]}, "next_atom_beyond_those_A": 3.82, "Voronoi_volume_A3": 14.4, "from_the_nearest_Ir_site_A": 0.01, "Bader_charge_e": 1.64}, "emptiest_Ir_site_before_it_was_emptied": {"neighbours_A": {"Ir": [2.72, 2.72, 2.72, 2.72, 2.72, 2.72, 2.72, 2.72, 2.72, 2.72, 2.72, 2.72]}, "next_atom_beyond_those_A": 3.84, "Voronoi_volume_A3": 14.2}, "nearest_atom_to_that_site_now_A": 2.67, "Mg_to_that_A": 4.7, "over_the_lowest_form_eV": {"r²SCAN": 0.13}}, {"form": "D", "Mg": {"neighbours_A": {"Ir": [2.68, 2.68, 2.68, 2.68, 2.72, 2.72, 2.8, 2.8, 2.8, 2.8, 2.87]}, "next_atom_beyond_those_A": 3.67, "Voronoi_volume_A3": 16.0, "from_the_nearest_Ir_site_A": 0.16, "Bader_charge_e": 1.64}, "emptiest_Ir_site_before_it_was_emptied": {"neighbours_A": {"Ir": [2.72, 2.72, 2.72, 2.72, 2.72, 2.72, 2.72, 2.72, 2.72, 2.72, 2.72, 2.72]}, "next_atom_beyond_those_A": 3.84, "Voronoi_volume_A3": 14.2}, "nearest_atom_to_that_site_now_A": 2.56, "Mg_to_that_A": 2.56, "over_the_lowest_form_eV": {"r²SCAN": 0.13}}], "lowest_form_over_the_lowest_state_of_Mg_here_eV": {"r²SCAN": 1.59, "PBEsol": 1.84, "RPBE": 1.51}, "main_hops": [{"hop": 1, "between_forms": ["D", "D"], "atoms_that_move_A": [["Mg", 2.4]], "Mg_at_the_top": {"neighbours_A": {"Ir": [2.48, 2.48, 2.48, 2.48]}, "next_atom_beyond_those_A": 2.98, "Voronoi_volume_A3": 17.9, "Bader_charge_e": 1.63}, "top_over_its_two_ends_eV": {"r²SCAN": [0.8, 0.8]}, "top_over_the_lowest_form_eV": {"r²SCAN": 0.93}}, {"hop": 2, "between_forms": ["D", "C"], "atoms_that_move_A": [["Ir", 2.63]], "Ir_at_the_top": {"neighbours_A": {"Ir": [2.47, 2.48, 2.49, 2.51, 2.85, 2.92, 2.94, 2.97]}, "next_atom_beyond_those_A": 3.45, "Voronoi_volume_A3": 17.7, "Bader_charge_e": 0.06}, "top_over_its_two_ends_eV": {"r²SCAN": [2.53, 2.53]}, "top_over_the_lowest_form_eV": {"r²SCAN": 2.66}}], "lowest_route_in_any_direction": {"hops_in_a_repeat": 7, "repeat_A": 2.72, "highest_hop": 2, "migration_barrier_eV": {"r²SCAN": 2.66, "PBEsol": 2.75, "RPBE": 2.46}}}, {"defect": "Mg as an interstitial, or on a site beside an interstitial Ir atom", "not_calculated": "The learned potential put this defect's forms, and any routes that it found, over 1 eV above another's."}], "at_the_interface": [{"defect": "Mg on a site", "searched": {"PET-MAD": {"starts": 42, "forms": 28}, "r²SCAN": {"forms": 3}}, "forms": [{"form": "A", "Mg": {"height_A": 0.56, "neighbours_A": {"O": [1.97, 1.99, 2.14, 2.19]}, "next_atom_beyond_those_A": 2.64, "Voronoi_volume_A3": 13.6, "from_the_nearest_Ir_site_A": 1.58, "Bader_charge_e": 1.76}, "host_atoms_well_off_their_sites": 4, "over_the_lowest_form_eV": {"r²SCAN": 0.0}}], "lowest_form_over_the_lowest_state_of_Mg_here_eV": {"r²SCAN": 0.0, "PBEsol": 0.0, "RPBE": 0.11}}, {"defect": "Mg in place of Ir, with one Ir vacancy", "searched": {"PET-MAD": {"starts": 292, "forms": 293, "paths": 203}, "r²SCAN": {"forms": 17, "paths": 7, "further_tops_looked_at": 3}}, "forms": [{"form": "A", "Mg": {"height_A": 1.04, "neighbours_A": {"O": [1.93, 2.0, 2.1, 2.13]}, "next_atom_beyond_those_A": 2.63, "Voronoi_volume_A3": 13.7, "from_the_nearest_Ir_site_A": 2.11, "Bader_charge_e": 1.76}, "emptiest_Ir_site_before_it_was_emptied": {"height_A": -0.98, "neighbours_A": {"O": [2.3, 2.79], "Ir": [2.63, 2.64, 2.66, 2.68, 2.72, 2.72, 2.72, 2.74, 2.76]}, "next_atom_beyond_those_A": 3.38, "Voronoi_volume_A3": 14.3}, "nearest_atom_to_that_site_now_A": 2.52, "Mg_to_that_A": 3.51, "over_the_lowest_form_eV": {"r²SCAN": 0.0}}, {"form": "B", "Mg": {"height_A": 0.48, "neighbours_A": {"O": [1.96, 1.99, 2.15, 2.16]}, "next_atom_beyond_those_A": 2.66, "Voronoi_volume_A3": 13.9, "from_the_nearest_Ir_site_A": 1.49, "Bader_charge_e": 1.76}, "emptiest_Ir_site_before_it_was_emptied": {"height_A": -0.96, "neighbours_A": {"O": [2.18]}, "next_atom_beyond_those_A": 2.65, "Voronoi_volume_A3": 14.3}, "nearest_atom_to_that_site_now_A": 2.48, "Mg_to_that_A": 3.21, "host_atoms_well_off_their_sites": 3, "over_the_lowest_form_eV": {"r²SCAN": 0.11}}, {"form": "C", "Mg": {"height_A": 0.96, "neighbours_A": {"O": [1.9, 2.07, 2.19, 2.29]}, "next_atom_beyond_those_A": 2.63, "Voronoi_volume_A3": 13.8, "from_the_nearest_Ir_site_A": 1.95, "Bader_charge_e": 1.73}, "emptiest_Ir_site_before_it_was_emptied": {"height_A": -0.99, "neighbours_A": {"Ir": [2.62, 2.64, 2.66, 2.68, 2.69, 2.7, 2.71, 2.75, 2.78]}, "next_atom_beyond_those_A": 3.07, "Voronoi_volume_A3": 16.3}, "nearest_atom_to_that_site_now_A": 2.57, "Mg_to_that_A": 4.3, "host_atoms_well_off_their_sites": 1, "over_the_lowest_form_eV": {"r²SCAN": 1.43}}, {"form": "D", "Mg": {"height_A": 0.93, "neighbours_A": {"O": [1.9, 2.06, 2.25, 2.28]}, "next_atom_beyond_those_A": 2.64, "Voronoi_volume_A3": 13.7, "from_the_nearest_Ir_site_A": 1.89, "Bader_charge_e": 1.73}, "emptiest_Ir_site_before_it_was_emptied": {"height_A": -1.0, "neighbours_A": {"O": [2.06]}, "next_atom_beyond_those_A": 2.62, "Voronoi_volume_A3": 13.9}, "nearest_atom_to_that_site_now_A": 1.93, "Mg_to_that_A": 3.97, "over_the_lowest_form_eV": {"r²SCAN": 1.44}}, {"form": "E", "Mg": {"height_A": 0.96, "neighbours_A": {"O": [1.9, 2.07, 2.26, 2.29]}, "next_atom_beyond_those_A": 2.64, "Voronoi_volume_A3": 13.9, "from_the_nearest_Ir_site_A": 1.9, "Bader_charge_e": 1.74}, "emptiest_Ir_site_before_it_was_emptied": {"height_A": -1.0, "neighbours_A": {"O": [2.06]}, "next_atom_beyond_those_A": 2.62, "Voronoi_volume_A3": 13.9}, "nearest_atom_to_that_site_now_A": 2.03, "Mg_to_that_A": 3.95, "over_the_lowest_form_eV": {"r²SCAN": 1.44}}, {"form": "F", "Mg": {"height_A": 1.18, "neighbours_A": {"O": [1.93, 1.96, 2.07, 2.09]}, "next_atom_beyond_those_A": 2.75, "Voronoi_volume_A3": 13.3, "from_the_nearest_Ir_site_A": 2.3, "Bader_charge_e": 1.76}, "emptiest_Ir_site_before_it_was_emptied": {"height_A": -1.0, "neighbours_A": {"O": [2.06]}, "next_atom_beyond_those_A": 2.62, "Voronoi_volume_A3": 13.9}, "nearest_atom_to_that_site_now_A": 1.81, "Mg_to_that_A": 4.04, "host_atoms_well_off_their_sites": 1, "over_the_lowest_form_eV": {"r²SCAN": 1.63}}], "lowest_form_over_the_lowest_state_of_Mg_here_eV": {"r²SCAN": 0.12, "PBEsol": 0.23, "RPBE": 0.0}, "main_hops": [{"hop": 1, "between_forms": ["E", "F"], "atoms_that_move_A": [["Mg", 3.11], ["Ir", 1.48]], "Mg_at_the_top": {"height_A": 1.12, "neighbours_A": {"O": [1.89, 1.96]}, "next_atom_beyond_those_A": 2.37, "Voronoi_volume_A3": 14.8, "Bader_charge_e": 1.73}, "top": "A saddle that converged only to 0.05 eV/Å.", "top_over_its_two_ends_eV": {"r²SCAN": [0.76, 0.57]}, "top_over_the_lowest_form_eV": {"r²SCAN": 2.2}}, {"hop": 2, "between_forms": ["C", "D"], "atoms_that_move_A": [["Ir", 2.82], ["O", 1.1], ["O", 0.85]], "Ir_at_the_top": {"height_A": -0.87, "neighbours_A": {"O": [2.18], "Ir": [2.46, 2.54, 2.56]}, "next_atom_beyond_those_A": 2.92, "Voronoi_volume_A3": 17.9, "Bader_charge_e": 0.29}, "top_over_its_two_ends_eV": {"r²SCAN": [1.45, 1.44]}, "top_over_the_lowest_form_eV": {"r²SCAN": 2.88}}], "lowest_route_along_[-101]": {"hops_in_a_repeat": 19, "repeat_A": {"[-101]": 6.8, "[1-21]": 7.06}, "highest_hop": 2, "migration_barrier_eV": {"r²SCAN": 2.88, "PBEsol": 3.0, "RPBE": 3.0}}, "lowest_route_along_[1-21]": {"hops_in_a_repeat": 19, "repeat_A": {"[-101]": 6.8, "[1-21]": 7.06}, "highest_hop": 2, "migration_barrier_eV": {"r²SCAN": 2.88, "PBEsol": 3.0, "RPBE": 3.0}}}, {"defect": "Mg as an interstitial, or on a site beside an interstitial Ir atom", "searched": {"PET-MAD": {"starts": 307, "forms": 97, "paths": 187}, "r²SCAN": {"forms": 10, "paths": 6, "further_tops_looked_at": 9}}, "forms": [{"form": "A", "Mg": {"height_A": 1.26, "neighbours_A": {"O": [1.87, 1.97, 2.0, 2.19]}, "next_atom_beyond_those_A": 2.66, "Voronoi_volume_A3": 11.5, "from_the_nearest_Ir_site_A": 2.56, "Bader_charge_e": 1.74}, "host_atoms_well_off_their_sites": 1, "over_the_lowest_form_eV": {"r²SCAN": 0.0}}, {"form": "B", "Mg": {"height_A": 1.27, "neighbours_A": {"O": [1.89, 1.97, 2.01, 2.24]}, "next_atom_beyond_those_A": 2.68, "Voronoi_volume_A3": 11.8, "from_the_nearest_Ir_site_A": 2.6, "Bader_charge_e": 1.73}, "over_the_lowest_form_eV": {"r²SCAN": 0.03}}, {"form": "C", "Mg": {"height_A": 1.32, "neighbours_A": {"O": [1.88, 2.03, 2.06, 2.25]}, "next_atom_beyond_those_A": 2.52, "Voronoi_volume_A3": 11.9, "from_the_nearest_Ir_site_A": 2.62, "Bader_charge_e": 1.74}, "host_atoms_well_off_their_sites": 1, "over_the_lowest_form_eV": {"r²SCAN": 0.07}}, {"form": "D", "Mg": {"height_A": 1.3, "neighbours_A": {"O": [1.88, 2.06, 2.08, 2.13]}, "next_atom_beyond_those_A": 2.6, "Voronoi_volume_A3": 12.1, "from_the_nearest_Ir_site_A": 2.52, "Bader_charge_e": 1.73}, "over_the_lowest_form_eV": {"r²SCAN": 0.27}}], "main_hops": [{"hop": 1, "between_forms": ["D", "B"], "atoms_that_move_A": [["Mg", 3.54]], "Mg_at_the_top": {"height_A": 1.59, "neighbours_A": {"O": [1.85, 1.89, 2.06]}, "next_atom_beyond_those_A": 2.34, "Voronoi_volume_A3": 12.0, "Bader_charge_e": 1.74}, "top_over_its_two_ends_eV": {"r²SCAN": [0.97, 1.21]}, "top_over_the_lowest_form_eV": {"r²SCAN": 1.25}}], "lowest_route_along_[-101]": {"hops_in_a_repeat": 5, "repeat_A": {"[-101]": 2.72, "[1-21]": 9.42}, "highest_hop": 1, "migration_barrier_eV": {"r²SCAN": 1.25, "PBEsol": 1.17, "RPBE": 1.26}}, "lowest_route_along_[1-21]": {"hops_in_a_repeat": 5, "repeat_A": {"[-101]": 2.72, "[1-21]": 9.42}, "highest_hop": 1, "migration_barrier_eV": {"r²SCAN": 1.25, "PBEsol": 1.17, "RPBE": 1.26}}}], "result": {"in the perfect crystal": {"carried_in_r²SCAN_by": "Mg in place of Ir, with one Ir vacancy", "activation_energy_eV": {"r²SCAN": 4.26, "PBEsol": 4.59, "RPBE": 3.97}}, "along [-101]": {"carried_in_r²SCAN_by": "Mg as an interstitial, or on a site beside an interstitial Ir atom", "activation_energy_eV": {"r²SCAN": 1.67, "PBEsol": 1.61, "RPBE": 1.99}}, "along [1-21]": {"carried_in_r²SCAN_by": "Mg as an interstitial, or on a site beside an interstitial Ir atom", "activation_energy_eV": {"r²SCAN": 1.67, "PBEsol": 1.61, "RPBE": 1.99}}, "segregation_energy_eV_negative_if_bound": {"r²SCAN": -3.13, "PBEsol": -2.93, "RPBE": -2.92}, "easiest_top_over_the_lowest_state_in_the_perfect_crystal_eV": {"r²SCAN": -1.46, "PBEsol": -1.32, "RPBE": -0.93}, "easiest_direction_less_the_perfect_crystal_eV": {"r²SCAN": -2.59, "PBEsol": -2.98, "RPBE": -1.98}, "agreement": "The methods agree on the sign. In r²SCAN, PBEsol and RPBE the activation energy is lower along the interface. They span 1.00 eV, or 34% of the largest.", "with_the_segregation_energy_counted": {"about": "That difference plus the segregation energy is the change in the activation energy of the flux of Mg, while it's dilute and in equilibrium with the perfect crystal. A strongly bound one soon fills its sites, and then gains less.", "easiest_direction_less_the_perfect_crystal_eV": {"r²SCAN": -5.72, "PBEsol": -5.91, "RPBE": -4.9}, "agreement": "The methods agree on the sign. In r²SCAN, PBEsol and RPBE that flux has a lower activation energy along the interface. They span 1.01 eV, or 17% of the largest."}, "log10_rates": {"about": "The common logarithm of (kT/h) exp(−E/kT), per second, with that activation energy as E. The prefactor is assumed, and entropies and correlation are left out, so it may be off by a few powers of ten.", "at_100_C": {"easiest direction": {"r²SCAN": -9.7, "PBEsol": -8.9, "RPBE": -14.0, "spread": 5.1}, "perfect crystal": {"r²SCAN": -44.6, "PBEsol": -49.1, "RPBE": -40.7, "spread": 8.4}}, "at_400_C": {"easiest direction": {"r²SCAN": 0.6, "PBEsol": 1.1, "RPBE": -1.8, "spread": 2.9}, "perfect crystal": {"r²SCAN": -18.7, "PBEsol": -21.2, "RPBE": -16.6, "spread": 4.6}}}}, "structures": {"of": "Mg as an interstitial, or on a site beside an interstitial Ir atom, at the interface, relaxed in r²SCAN", "cell_A": [[9.5154, 2.3545, 0.0], [-6.7967, 7.0634, 0.0], [0.8996, 0.0481, 23.8872]], "interface_at_z_A": 11.94, "symbols": "Si Si Si Si O O O O O O O O Ir Ir Ir Ir Ir Ir Ir Ir Ir Ir Ir Ir Ir O O O O O O O O Si Si Si Si O O O O O O O O Si Si Si Si O O O O O O O O Si Si Si Si O O O O O O O O Si Si Si Si O O O O O O O O Ir Ir Ir Ir Ir Ir Ir Ir Ir Ir Ir Ir Ir Ir Ir Ir Ir Ir Ir Ir Ir Ir Ir Ir Ir Ir Ir Ir Ir Ir Ir Ir Ir Ir Ir Ir Ir Ir Ir Ir Ir Ir Ir Ir Ir Ir Ir Ir Ir Ir Ir Ir Ir Ir Ir Ir Ir Ir Ir Ir Ir Ir Ir Ir Ir Mg", "lowest_form_A": [[6.92, 3.02, 21.11], [3.66, 5.94, 20.97], [1.98, 1.24, 21.06], [-1.11, 5.53, 21.12], [6.95, 1.86, 22.28], [3.87, 4.54, 21.79], [-5.1, 6.9, 21.82], [-1.07, 4.18, 21.99], [-1.36, 6.79, 22.16], [1.69, 2.42, 22.22], [2.85, 6.95, 21.95], [6.92, 4.42, 21.89], [-5.23, 6.78, 23.82], [-0.68, 2.0, 0.01], [-2.09, 4.31, 0.05], [-2.53, 6.75, 23.87], [1.99, 2.03, 0.01], [0.62, 4.4, 0.06], [-0.79, 6.67, 0.04], [4.71, 2.02, 0.02], [4.2, 4.46, 23.78], [2.86, 6.81, 23.87], [7.37, 2.01, 0.01], [6.94, 4.45, 23.86], [4.71, 6.74, 0.04], [-1.75, 7.9, 13.11], [2.12, 5.05, 12.96], [-0.73, 0.24, 12.95], [6.06, 5.31, 12.81], [0.79, 7.25, 13.0], [3.38, 2.87, 13.01], [4.85, 7.66, 12.72], [-0.03, 2.78, 13.04], [1.17, 5.95, 13.88], [4.35, 2.03, 13.94], [5.59, 6.6, 13.74], [-0.22, 1.44, 13.9], [5.73, 2.89, 14.47], [1.98, 6.5, 15.16], [1.19, 1.07, 14.58], [-2.73, 5.05, 14.49], [-0.14, 5.18, 14.41], [3.68, 1.55, 15.31], [4.57, 6.05, 14.85], [8.14, 3.66, 15.07], [6.75, 3.16, 15.74], [3.34, 6.03, 15.88], [2.2, 1.18, 15.81], [-1.4, 5.18, 15.4], [6.84, 1.73, 16.47], [3.16, 4.53, 16.43], [-4.56, 6.81, 16.52], [-1.36, 3.9, 16.38], [-1.3, 6.51, 16.34], [1.74, 2.33, 16.85], [3.57, 7.05, 17.11], [6.33, 4.32, 16.76], [-0.59, 7.56, 17.34], [2.44, 3.61, 17.55], [4.0, 8.5, 17.63], [7.31, 5.41, 17.47], [-1.72, 8.09, 18.36], [1.24, 4.4, 18.27], [2.72, 9.44, 17.94], [6.28, 6.34, 18.25], [0.67, 6.94, 18.14], [3.57, 3.16, 18.6], [-4.65, 6.05, 18.98], [-1.16, 2.33, 18.45], [1.25, 5.78, 19.12], [4.44, 2.08, 19.42], [-3.62, 4.92, 19.5], [9.15, 3.45, 19.1], [5.64, 2.84, 20.17], [2.79, 5.96, 19.6], [0.98, 1.6, 19.84], [-2.27, 5.58, 20.02], [0.31, 5.72, 20.42], [3.49, 1.35, 20.5], [5.17, 6.44, 20.65], [8.22, 2.74, 20.2], [-4.81, 5.97, 2.13], [0.64, 1.23, 2.19], [-0.73, 3.58, 2.19], [-2.1, 5.93, 2.21], [3.34, 1.25, 2.13], [2.01, 3.61, 2.18], [0.63, 5.97, 2.12], [-0.73, 8.3, 2.22], [4.69, 3.6, 2.12], [3.33, 5.96, 2.15], [1.99, 8.32, 2.11], [7.43, 3.61, 2.11], [6.05, 5.94, 2.17], [-3.45, 5.17, 4.38], [-4.81, 7.51, 4.37], [0.64, 2.8, 4.39], [-0.73, 5.15, 4.37], [-2.08, 7.52, 4.4], [3.35, 2.8, 4.36], [2.0, 5.16, 4.38], [0.64, 7.51, 4.37], [6.07, 2.8, 4.38], [4.7, 5.15, 4.38], [3.35, 7.5, 4.39], [8.79, 2.8, 4.37], [-2.09, 2.8, 4.36], [-2.08, 4.37, 6.61], [-3.44, 6.73, 6.61], [2.0, 2.02, 6.6], [0.64, 4.37, 6.59], [-0.71, 6.73, 6.58], [4.71, 2.02, 6.61], [3.35, 4.38, 6.6], [1.99, 6.72, 6.6], [7.43, 2.02, 6.6], [6.07, 4.38, 6.58], [4.72, 6.73, 6.61], [-6.16, 6.73, 6.59], [-0.72, 2.02, 6.61], [-0.74, 3.57, 8.84], [-2.08, 5.96, 8.84], [3.37, 1.25, 8.82], [1.97, 3.57, 8.88], [0.65, 5.92, 8.8], [-0.7, 8.27, 8.81], [4.68, 3.59, 8.77], [3.35, 5.91, 8.86], [2.01, 8.27, 8.84], [7.45, 3.6, 8.79], [6.07, 5.96, 8.78], [-4.81, 5.96, 8.75], [0.63, 1.25, 8.82], [0.56, 2.79, 11.08], [-0.76, 5.15, 10.94], [-2.04, 7.54, 11.07], [3.38, 2.8, 11.02], [2.01, 5.12, 11.0], [0.67, 7.44, 10.96], [6.08, 2.82, 10.86], [4.78, 5.14, 10.97], [3.42, 7.53, 10.98], [-2.14, 2.86, 11.01], [-3.45, 5.26, 10.95], [2.0, 0.48, 10.93], [8.79, 2.78, 10.94], [6.94, 1.92, 13.2]], "top_of_the_easiest_route_A": [[6.92, 3.02, 21.11], [3.66, 5.94, 20.97], [1.98, 1.24, 21.06], [-1.11, 5.53, 21.12], [6.95, 1.86, 22.28], [3.87, 4.54, 21.79], [-5.1, 6.9, 21.82], [-1.07, 4.18, 21.99], [-1.36, 6.79, 22.16], [1.69, 2.42, 22.22], [2.85, 6.95, 21.95], [6.92, 4.42, 21.89], [-5.23, 6.78, 23.82], [-0.68, 2.0, 0.01], [-2.09, 4.31, 0.05], [-2.53, 6.75, 23.87], [1.99, 2.03, 0.01], [0.62, 4.4, 0.06], [-0.79, 6.67, 0.04], [4.71, 2.02, 0.02], [4.2, 4.46, 23.78], [2.86, 6.81, 23.87], [7.37, 2.01, 0.01], [6.94, 4.45, 23.86], [4.71, 6.74, 0.04], [-2.37, 7.63, 13.18], [1.94, 4.94, 12.96], [0.34, 0.3, 12.71], [5.99, 5.22, 12.82], [1.19, 7.43, 13.13], [3.16, 2.87, 12.97], [4.86, 7.6, 12.73], [-0.6, 2.77, 12.82], [1.24, 5.99, 13.89], [4.01, 1.96, 13.91], [5.53, 6.51, 13.74], [-0.27, 1.43, 13.71], [5.52, 2.6, 14.32], [1.92, 6.2, 15.33], [0.83, 1.84, 14.8], [-2.82, 4.92, 14.57], [-0.36, 5.69, 14.26], [3.39, 1.58, 15.34], [4.49, 5.89, 14.79], [7.98, 3.15, 14.5], [6.68, 2.96, 15.43], [3.36, 5.81, 15.92], [1.9, 1.32, 15.87], [-1.46, 5.19, 15.38], [6.74, 1.56, 16.26], [3.23, 4.31, 16.49], [-5.06, 6.81, 16.17], [-1.18, 3.83, 16.22], [-1.47, 6.41, 16.45], [1.76, 2.19, 17.2], [3.65, 6.86, 17.1], [6.52, 4.23, 16.4], [-0.69, 7.55, 17.32], [2.42, 3.58, 17.7], [4.0, 8.37, 17.5], [7.46, 5.27, 17.26], [-1.8, 8.22, 18.27], [1.21, 4.49, 18.23], [2.73, 9.15, 18.1], [6.45, 6.14, 18.15], [0.56, 6.99, 18.17], [3.51, 3.28, 18.83], [-4.35, 6.0, 18.61], [-1.04, 2.12, 18.2], [1.21, 5.84, 19.12], [4.41, 2.11, 19.46], [-3.52, 4.81, 19.32], [9.2, 3.33, 19.08], [5.65, 2.81, 20.18], [2.74, 6.0, 19.61], [0.99, 1.55, 19.82], [-2.21, 5.49, 19.95], [0.32, 5.75, 20.44], [3.5, 1.29, 20.51], [5.13, 6.44, 20.46], [8.21, 2.76, 20.2], [-4.81, 5.97, 2.13], [0.63, 1.23, 2.19], [-0.73, 3.59, 2.2], [-2.1, 5.93, 2.21], [3.34, 1.25, 2.13], [2.01, 3.6, 2.18], [0.63, 5.97, 2.12], [-0.74, 8.3, 2.23], [4.69, 3.61, 2.12], [3.33, 5.96, 2.15], [1.99, 8.32, 2.12], [7.42, 3.61, 2.12], [6.04, 5.94, 2.17], [-3.46, 5.17, 4.39], [-4.82, 7.5, 4.37], [0.63, 2.8, 4.4], [-0.74, 5.15, 4.38], [-2.09, 7.52, 4.41], [3.34, 2.8, 4.37], [1.99, 5.16, 4.38], [0.63, 7.51, 4.38], [6.06, 2.8, 4.38], [4.7, 5.15, 4.38], [3.35, 7.5, 4.39], [8.78, 2.8, 4.37], [-2.1, 2.8, 4.36], [-2.09, 4.37, 6.62], [-3.44, 6.72, 6.62], [1.99, 2.02, 6.61], [0.63, 4.38, 6.6], [-0.73, 6.74, 6.61], [4.7, 2.02, 6.61], [3.35, 4.37, 6.61], [1.98, 6.72, 6.61], [7.42, 2.02, 6.62], [6.06, 4.38, 6.59], [4.7, 6.72, 6.6], [-6.18, 6.72, 6.59], [-0.74, 2.02, 6.61], [-0.77, 3.58, 8.82], [-2.1, 5.95, 8.84], [3.33, 1.23, 8.85], [1.97, 3.58, 8.85], [0.63, 5.93, 8.82], [-0.72, 8.27, 8.86], [4.7, 3.57, 8.81], [3.35, 5.9, 8.86], [2.0, 8.27, 8.81], [7.43, 3.58, 8.81], [6.09, 5.93, 8.83], [-4.82, 5.95, 8.76], [0.62, 1.24, 8.77], [0.56, 2.85, 10.96], [-0.76, 5.2, 10.95], [-2.11, 7.52, 11.06], [3.33, 2.81, 10.99], [2.0, 5.13, 10.99], [0.67, 7.49, 11.04], [6.09, 2.77, 10.95], [4.76, 5.12, 10.97], [3.39, 7.49, 10.94], [8.79, 2.76, 10.94], [-2.1, 2.87, 11.22], [-3.48, 5.24, 10.96], [1.93, 0.5, 10.95], [-0.54, 7.91, 13.54]]}, "notes_on_the_results": {"doubts": ["For Mg as an interstitial, or on a site beside an interstitial Ir atom, at the interface: in this narrow cell it can travel through its periodic image, by a closed row of displaced atoms or by leaving a part of itself behind, which is no lone defect's route. Such forms, and the hops whose proposed paths do so, were set aside. ", "For Mg as an interstitial, or on a site beside an interstitial Ir atom, at the interface: the host can rebuild around it into a structure that is 0.60 eV lower in r²SCAN, at the relaxations' settings. That was set aside, so its forms here are only metastable, and a route through rebuilt ones might have a lower top.", "For Mg as an interstitial, or on a site beside an interstitial Ir atom, at the interface: it probably lies lower just beyond the searched zone, so it may not stay at the interface."]}, "run_times": ["search for forms and paths on the learned potential PET-MAD, 29 runs (107 to 147 atoms): 2 to 2,163 s each on 8 vCPUs (AMD EPYC, Intel Xeon).", "search for forms and paths on the learned potential PET-MAD, 3 runs (145 to 147 atoms): 4,536 to 7,057 s each on 16 vCPUs (AMD EPYC, Intel Xeon).", "force constants on the learned potential PET-MAD, from which DFT's optimiser starts, 21 runs (145 to 147 atoms): 43 to 273 s each on 8 vCPUs (AMD EPYC, Intel Xeon).", "r²SCAN relaxations of forms, paths and saddles in the DFT code, 29 runs (145 to 147 atoms): 16 to 277 s each on one H100.", "r²SCAN single point, with a search for lower electronic states, in the DFT code, 21 runs (107 to 147 atoms): 41 to 74 s each on one H100.", "PBEsol stresses of the perfect crystal, for its lattice, in the DFT code (1 atoms): 5 s on 16 vCPUs (AMD EPYC).", "PBEsol single point, with a search for lower electronic states, in the DFT code, 10 runs (107 to 147 atoms): 23 to 35 s each on one H100.", "RPBE stresses of the perfect crystal, for its lattice, in the DFT code (1 atoms): 5 s on 16 vCPUs (AMD EPYC).", "RPBE single point, with a search for lower electronic states, in the DFT code, 10 runs (107 to 147 atoms): 24 to 29 s each on one H100.", "r²SCAN single point, with a search for lower electronic states, in the DFT code, 2 runs (108 to 146 atoms): 48 to 49 s each on one H200.", "PBEsol single point, with a search for lower electronic states, in the DFT code, 2 runs (108 to 146 atoms): 22 s each on one H200.", "RPBE single point, with a search for lower electronic states, in the DFT code, 2 runs (108 to 146 atoms): 22 to 29 s each on one H200.", "r²SCAN relaxations of forms, paths and saddles in the DFT code, 6 runs (107 to 108 atoms): 341 to 806 s each on 8 vCPUs (AMD EPYC, AMD EPYC 9755, Intel Xeon)."]}